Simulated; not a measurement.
{"formula": "CaCrO4", "space_group": "I4_1/amd", "property": "point defect", "of": {"defect": "Dy on Ca's site"}, "method": {"name": "r²SCAN supercell at one k-point, searched from several starting structures in PBEsol, corrected for its size, and set against HSE06's band edges, with the 4f electrons of Dy held in the core, as many as Dy³⁺ has", "program": "VASP 6.6.1, with our DFT code for the band edges and the permittivity, and pydefect 0.10.1 for the correction", "known_error": "This sort of defect wasn't checked systematically, but donors' levels deeper than 0.1 eV were 0.4 eV from measured ones on average, and anion vacancies' 0.6 eV; any level at which the 4f shell of Dy gains or loses an electron is missing, and so is any charge that needs one; formation energies were 0.5 eV off for Schottky and Frenkel pairs, nearly all in halides, and a like calculation of neutral oxygen vacancies was 0.8 eV off."}, "notes": ["Charges from +1 to −1 were calculated, in a supercell of 48 atoms whose images lie 9.6 Å apart. There, at one mean-value k-point, away from Γ, VASP relaxed ten defect structures with PBEsol, and then, with r²SCAN, the best at each charge that the defect held. A relaxation stops, often at its first step in the second functional, once it is predicted to gain under 4 meV more in the first or 8 meV in the second, and that gain is counted. One that runs out of steps may have up to 50 meV left. The size correction (after Kumagai and Oba) uses a static permittivity of 7.0 to 9.9 by axis.", "Only the nearest neighbours are listed, so longer bonds may be left out. In such a compound of Cr, HSE06's gap may be too wide as well as too narrow, and the levels' depths err with it. The edges' error also passes into the formation energies of charged states, and of those with a shallow or localised carrier.", "The remaining notes are on the crystal's structure and ground state.", "In a chromate or an alkali metal's vanadate, the gap in r²SCAN can be too wide, as four were by 15 to 23% in our tests."], "caution": "Some of these results are doubtful; see the notes after them.", "structure": {"origin_choice": 2, "cell": {"a": 7.23, "c": 6.254}, "sites": [["Ca", "4a", 0, 0.75, 0.125], ["Cr", "4b", 0, 0.25, 0.375], ["O", "16h", 0, 0.0702, 0.2154]], "relaxed_in": "r²SCAN", "starting_structure": "a measured one from the Crystallography Open Database"}, "values": {"host_band_gap_eV": 3.69, "stable_charges": [1, 0], "further_charges_may_be_stable": true, "transition_levels": [{"charges": "+1/0", "above_valence_band_eV": 2.57, "below_conduction_band_eV": 1.13, "kind": "electron localised at the defect"}], "formation_energy_with_fermi_level_at_valence_band_top_eV": {"+1": -2.72, "0": -0.15}, "formation_energy_with_fermi_level_in_mid_gap_eV": -0.87, "growth_for_these_energies": {"favours_the_defect": "most", "chemical_potentials_from_elements_at_0_K_eV": {"Dy": -8.47, "Ca": -6.34}, "in_equilibrium_with": ["O₂ gas at 1000 K and 1 bar", "solid DyCrO₃ from the Materials Project"]}, "unpaired_electrons_outside_4f_shells": {"+1": 0, "0": 1}, "capture_of_a_carrier": {"charge_before": 0, "captures": "hole", "zero_phonon_line_eV": 2.57, "relaxation_energy_eV": 0.84, "mean_phonon_energy_meV": 82, "huang_rhys_factor": 10.3, "classical_barrier_to_nonradiative_capture_eV": 0.88, "emission_peak_if_radiative_eV": 1.72, "emission_width_at_300_K_eV": 0.65}}, "ground_state": {"method": "r²SCAN", "program": "our DFT code", "energy_above_hull_meV_per_atom": 0, "magnetic_order": "none"}, "notes_on_the_results": {"notes": ["Its formation energy is below zero at every Fermi level, so either the crystal takes up this defect in bulk, or a competing phase that would limit it isn't listed.", "Aligned by the mean electrostatic potential, HSE06's valence-band top lies 0.67 eV below r²SCAN's, and its conduction-band bottom 0.45 eV above r²SCAN's, whose gap is 2.58 eV with the supercell's settings. Unless it is said below, a deep level stays put while those edges move, so its depth changes by that edge's shift.", "At the level (+1/0) the electron is localised on a single Cr (one with 4 O neighbours). Its energy is taken from the orbital that it fills, in the distorted cell with that orbital empty, since r²SCAN would spread it out, and moves with the conduction-band bottom from r²SCAN to HSE06. It isn't known whether the defect can turn negative, since no starting structure put a second electron into the first one's distortion.", "At a charge of +1, it has 8 O at 2.32 to 2.43 Å, where Ca had 8 O at 2.38 to 2.49 Å. At a charge of 0 the defect has the localised electron. 68% of its orbital is on one Cr, with 16% in all on two O nearby. The Cr's 4 bonds to O, of 1.64 Å, lengthen by between 0.03 and 0.07 Å.", "At a charge of 0 the defect can capture a hole from the valence-band top, which frees 2.57 eV. The atoms then move, by 1.6 amu^½ Å in mass-weighted distance, and give 0.84 eV to phonons, so the emission peaks at 1.72 eV. Of that relaxation, 0.32 eV is the correction for the cell's size, mostly for the ions' polarisation beyond it. The motion and its forces are only those within the cell. By the forces that set off that motion, the phonons' mean energy is 82 meV, and so the Huang–Rhys factor is 10. That makes the band 0.62 eV wide at half its height in the cold, and 0.65 eV at 300 K. The two states' parabolas cross 0.88 eV up, which is the classical barrier to capture without light. Any error in HSE06's gap passes into these energies. Stiff modes rule the phonons' mean energy, so the Huang–Rhys factor is a lower bound. This isn't the light of a transition within Dy's own d or f shells, which wasn't calculated. The hole is taken from its band's edge, though by this method it first traps itself in this crystal, by 0.40 eV, which would lower the zero-phonon line by as much. In our tests in GaN, this method's emission peaks were 0.15 to 0.9 eV too low.", "The 4f electrons of Dy are held in the core, so any band edge, level or trapping that they would bring is left out. At a charge of −1 the extra electrons spread widely from each of the search's usual starting structures that settled in PBEsol, whose conduction band lies too low. So four distorted starting structures were relaxed again at a k-point where that band lies 0.30 eV higher. None gave a settled structure with those electrons localised in the gap. A DX centre isn't ruled out.", "By this method an electron also traps itself in the perfect crystal, by 0.30 eV, so no more than the rest of its depth binds it to the defect.", "O₂ is taken as no richer than at 1000 K and 1 bar, and all else is at 0 K. With the Fermi level less than 2.72 eV above the valence-band top its energy is below zero, so it would form until it had pushed the Fermi level back."]}, "run_times": {"this_property": ["Our DFT code, r²SCAN single point (12 atoms, 4×4×4 k-mesh): 8 s on 4 vCPUs (Intel Xeon Platinum 8488C).", "Our DFT code, HSE06 single point (12 atoms, 4×4×4 k-mesh): 18 s on 16 vCPUs (Intel Xeon).", "Our DFT code, r²SCAN single point with band energies (12 atoms, 5×5×5 k-mesh, bands at 4 k-points): 8 s on 4 vCPUs (Intel Xeon).", "Our DFT code, r²SCAN DFPT Γ-point phonons, permittivity and Born charges with their ground state (12 atoms, 5×5×5 k-mesh, further k-points of its own for the field's response): 21 s on 16 vCPUs (AMD EPYC).", "pydefect, finite-size charge corrections, 13 runs: 2 s each on 4 vCPUs, summing to 26 s.", "Its runs, timed or not, include those on the perfect crystal, and any on an element, but not those behind its hull of competing phases."]}}